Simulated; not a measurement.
{"formula": "Nb2NiIr5", "space_group": "Amm2", "property": "Mössbauer parameters", "of": {"nucleus": "193Ir"}, "method": {"name": "r²SCAN", "program": "dft", "known_error": "These runs use's own PAW data, which differ from the ground state's."}, "notes": ["Spin–orbit coupling is left out, which can move the gradients at and beside Ir. In our tests it moved some heavy elements' by next to nothing, and Bi's in Bi₂Se₃ by over half.", "Where the asymmetry is near 1, the signs and Vzz's axis say little."], "values": {"sites": {"Ir1": {"isomer_shift_mm_per_s": 0.77, "quadrupole_splitting_mm_per_s": -1.5, "Vzz_1e21_V_per_m2": -9.15, "asymmetry": 0.62, "Vzz_axis": "along a"}, "Ir2": {"isomer_shift_mm_per_s": 0.73, "quadrupole_splitting_mm_per_s": 2.3, "Vzz_1e21_V_per_m2": 13.2, "asymmetry": 0.91, "Vzz_axis": "at 76° to its shortest bond (to Ir)"}, "Ir3": {"isomer_shift_mm_per_s": 0.78, "quadrupole_splitting_mm_per_s": 1.47, "Vzz_1e21_V_per_m2": 9.49, "asymmetry": 0.21, "Vzz_axis": "towards a neighbouring Nb"}}, "mean_isomer_shift_mm_per_s": 0.76}, "structure": {"cell": {"a": 4.409, "b": 5.527, "c": 9.497}, "sites": [["Nb", "2a", 0, 0, 0], ["Nb", "2b", 0.5, 0, 0.3322], ["Ni", "2a", 0, 0, 0.5001], ["Ir", "2b", 0.5, 0, 0.8274], ["Ir", "4d", 0, 0.2452, 0.7469], ["Ir", "4e", 0.5, 0.2406, 0.5797]], "relaxed_in": "r²SCAN", "starting_structure": "a calculated one from the Open Quantum Materials Database"}, "ground_state": {"method": "r²SCAN", "program": "dft", "energy_above_hull_meV_per_atom": 25, "magnetic_order": "none"}, "notes_on_the_results": {"notes": ["The parameters are for atoms at rest. Velocities are for the γ ray of 73 keV. The splitting has the sign of eQVzz, for the ground level's tabulated quadrupole moment Q of +751 mb (Stone, IAEA, INDC(NDS)-0833, 2021). A site's number counts its element's sites in the structure's order.", "By Löwdin's projections in the DFT code, Ir1's d orbitals hold 7.86 electrons, and dxy + dx²−y² − (dxz + dyz)/2 − dz² is +0.01, with z along the axis of Vzz; Ir2's d orbitals hold 7.90 electrons, and dxy + dx²−y² − (dxz + dyz)/2 − dz² is −0.06, with z along the axis of Vzz; Ir3's d orbitals hold 7.91 electrons, and dxy + dx²−y² − (dxz + dyz)/2 − dz² is 0.00, with z along the axis of Vzz. These counts move charge from anions to cations, so they compare only between sites with like neighbours, and to about 0.03 electron. A positive imbalance makes Vzz more positive, but uneven p orbitals, which aren't counted, often outweigh it.", "The isomer shift is against Ir metal, from the density at the nucleus by a straight line that is fitted to the measured shifts of 7 sites. So few sites make the known error itself unsure, and five of them are complex ions, which we calculated in salts of our own choice."]}, "run_times": {"this_property": ["r²SCAN single point with electric field gradients (8 atoms, 3,744 k-points): 4.6 min on 4 vCPUs (Intel Xeon).", "r²SCAN single point with electric field gradients on a coarser k-mesh as a check (8 atoms, 1,728 k-points): 3.1 min on 4 vCPUs (Intel Xeon).", "r²SCAN single point (8 atoms, 756 k-points): 57 s on 4 vCPUs (AMD EPYC).", "Together these used 35 vCPU-minutes."]}}